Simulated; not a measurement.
{"formula": "Sc2PdPt3Si4", "space_group": "P-4m2", "property": "relaxed structure and formation energy", "method": {"name": "r²SCAN", "program": "dft", "known_error": "On alloys and other crystals with few anions or none in our tests, it missed measured formation enthalpies by 0.05 eV per atom and volumes by 1.5% on average. Its competing phases and elements may have used any of our builds. Put on one zero, their energies agreed within 0.13 meV per atom in nine of ten, but about one magnetic run in fifty ended in another state."}, "notes": ["A learned potential took the relaxation's first steps, and DFT finished it. No distortion of lower symmetry was looked for, except any that an order of spins or orbitals brings, so the crystal may be unstable against one.", "The values with spin–orbit coupling rest on a further run, with no atom moved. All the others leave it out.", "The hull is built from a list of measured and predicted phases of these elements, in the same method. Most of those were relaxed by a learned potential and then loosely by DFT, which in a few left the potential's cell as it was.", "In our tests the cohesive energies of 22 transition metals missed by 0.4 eV per atom on average, and a compound carries its elements' errors in proportion.", "The states at the Fermi level are averaged over about 0.1 eV.", "A label such as Pt1 counts that element's sites, in the structure's order.", "The formation energy is relative to hcp Sc (ferromagnetic in r²SCAN, unlike the real metal; the moments lower that metal by about 40 meV per Sc atom), fcc Pd (ferromagnetic in r²SCAN, unlike the real metal; the moments lower that metal by about 10 meV per Pd atom), fcc Pt and diamond Si.", "Our list of phases has no other structure of this formula, so none was compared."], "values": {"formation_energy_eV_per_atom": -0.989, "energy_above_hull_meV_per_atom": 23, "cohesive_energy_eV_per_atom": 5.78, "band_gap_eV": 0.0, "states_at_fermi_level_per_eV_per_atom": 0.48, "unenhanced_sommerfeld_coefficient_mJ_per_K2_per_mol_of_atoms": 1.14, "density_g_per_cm3": 9.14, "volume_Å3_per_atom": 16.25, "magnetic_order": "none", "formation_energy_with_spin_orbit_eV_per_atom": -0.985, "band_gap_with_spin_orbit_eV": 0.0, "states_at_fermi_level_with_spin_orbit_per_eV_per_atom": 0.49, "dimensions_of_bonding": 3, "is_polar": false, "nearest_neighbours_Å": {"Pt–Si": 2.33, "Pd–Si": 2.44, "Sc–Si": 3.03}, "neighbours": {"Sc": "8 Si (4 at 3.03 and 4 at 3.28 Å), 6 Pt (4 at 3.10 and 2 at 3.18 Å) and 2 Pd at 3.18 Å", "Pd": "4 Si at 2.44 Å, 4 Pt at 2.83 Å and 4 Sc at 3.18 Å [distorted cuboctahedron]", "Pt1": "4 Si at 2.44 Å, 4 Pd at 2.83 Å and 4 Sc at 3.18 Å [distorted cuboctahedron]", "Pt2": "5 Si (1 at 2.33 and 4 at 2.41 Å) and 4 Sc at 3.10 Å", "Si1 and Si2": "4 Pt at 2.41 Å, 4 Si at 2.83 Å and 4 Sc at 3.28 Å [distorted cuboctahedron]", "Si3": "3 Pt (1 at 2.33 and 2 at 2.44 Å), 2 Pd at 2.44 Å and 4 Sc at 3.03 Å"}, "shortest_distances_of_other_pairs_Å": {"Pt–Pt": 3.89}, "lowest_mixture_of_other_formulas": [{"formula": "Sc5Pt9Si7", "space_group": "P-6", "share_of_atoms": 0.525, "formation_energy_eV_per_atom": -1.187, "structure_is_from": "the Materials Project"}, {"formula": "ScPtSi", "space_group": "Pnma", "share_of_atoms": 0.225, "formation_energy_eV_per_atom": -1.272, "structure_is_from": "the Materials Project"}, {"formula": "Pd2Si", "space_group": "P-62m", "share_of_atoms": 0.15, "formation_energy_eV_per_atom": -0.683, "structure_is_from": "the Materials Project"}, {"formula": "Si", "share_of_atoms": 0.1}], "energy_above_that_mixture_meV_per_atom": 23}, "structure": {"cell": {"a": 4.004, "c": 10.132}, "sites": [["Sc", "2g", 0, 0.5, 0.2441], ["Pd", "1a", 0, 0, 0], ["Pt", "1b", 0.5, 0.5, 0], ["Pt", "2g", 0, 0.5, 0.6319], ["Si", "1c", 0.5, 0.5, 0.5], ["Si", "1d", 0, 0, 0.5], ["Si", "2g", 0, 0.5, 0.8623]], "relaxed_in": "r²SCAN", "before_relaxation": {"source": "a calculated one from the Alexandria database", "space_group": "P-4m2", "cell": {"a": 4.069, "c": 10.004}, "sites": [["Sc", "2g", 0, 0.5, 0.2474], ["Pd", "1a", 0, 0, 0], ["Pt", "1b", 0.5, 0.5, 0], ["Pt", "2g", 0, 0.5, 0.6298], ["Si", "1c", 0.5, 0.5, 0.5], ["Si", "1d", 0, 0, 0.5], ["Si", "2g", 0, 0.5, 0.8638]]}}, "notes_on_the_results": {"notes": ["No lower state came from starting with parallel or opposed spins."]}, "run_times": {"relaxation_and_ground_state": ["The learned potential PET-MAD, first guess at the structure, which DFT may not use (10 atoms): 12 s on 4 vCPUs (AMD EPYC).", "r²SCAN single point, 10 runs: from 10 s (10 atoms, 196 k-points, light settings) to 56 s (20 atoms, 98 k-points, spin-polarised, light settings) on 4 vCPUs (AMD EPYC), summing to 3.5 min.", "r²SCAN single point (20 atoms, 128 k-points, spin-polarised, light settings): 21 s on 16 vCPUs (AMD EPYC).", "r²SCAN relaxation, 2 runs (10 atoms): 15 s (256 k-points, 6 steps) and 15 s (588 k-points, 5 steps) on 16 vCPUs (AMD EPYC).", "r²SCAN single point with band energies (10 atoms, 294 k-points, bands at 148 k-points): 13 s on 16 vCPUs (AMD EPYC).", "r²SCAN single point with density of states (10 atoms, 147 k-points, 1,176-point k-mesh for the density of states): 17 s on 4 vCPUs (AMD EPYC).", "r²SCAN+SOC single point with density of states (10 atoms, 147 k-points, 1,176-point k-mesh for the density of states): 29 s on 16 vCPUs (AMD EPYC).", "Together these used 41 vCPU-minutes."]}}